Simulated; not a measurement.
{"material": "amorphous In₅₀Ga₃₅Zn₉Al₆ oxide", "nominal_atomic_percent": {"Al": 2.44, "Ga": 14.26, "In": 20.37, "O": 59.27, "Zn": 3.67}, "how_its_cells_were_made": "The learned potential PET-MAD-S 1.6 cooled 6 melts of about 99 atoms (starting temperature 3100 to 3500 K) at 69 to 220 K/ps, with its pressure corrected to DFT's, to 45% of their starting temperature, and then to 300 K in a few ps. VASP, in r²SCAN+rVV10 without spin, then relaxed each glass's atoms and volume at 0 K. Springs kept the hot anions from pairing. So fast a quench leaves more disorder than a real glass has, and the composition may really crystallise or unmix.", "cell": "Number 6 of 6. One cell's values scatter about the glass's.", "atoms_in_the_cell": {"Al": 2, "Ga": 14, "In": 20, "O": 58, "Zn": 4}, "structure": {"method": "A learned potential's quench, last relaxed in r²SCAN+rVV10 by our DFT code.", "cubic_cell_side_angstrom": 10.757, "positions_angstrom": {"Al": [[2.56, 5.75, 0.07], [2.29, 8.81, 9.06]], "Ga": [[4.53, 7.9, 10.32], [6.01, 4.85, 10.49], [0.74, 0.1, 7.49], [5.02, 2.4, 2.0], [10.63, 2.02, 4.75], [1.07, 4.48, 6.4], [9.93, 3.7, 1.24], [3.38, 2.01, 7.36], [8.86, 4.27, 5.9], [4.21, 10.2, 5.48], [10.67, 7.31, 10.07], [6.32, 3.26, 7.85], [5.0, 10.7, 8.73], [7.98, 6.47, 1.38]], "In": [[3.59, 5.4, 8.07], [8.85, 9.71, 5.84], [1.91, 4.65, 3.26], [5.83, 5.58, 5.37], [4.15, 2.99, 4.83], [9.14, 4.81, 8.9], [10.69, 10.58, 10.68], [1.07, 9.78, 4.11], [7.71, 3.89, 3.09], [7.21, 1.61, 0.24], [6.41, 8.17, 7.34], [3.13, 7.01, 5.11], [8.15, 0.62, 8.21], [4.36, 9.98, 2.22], [6.91, 8.52, 3.55], [4.72, 6.39, 2.19], [7.61, 8.96, 10.43], [1.06, 2.85, 9.33], [10.73, 7.19, 2.28], [1.73, 1.61, 2.12]], "O": [[1.25, 1.35, 0.14], [5.47, 0.73, 1.37], [8.72, 7.45, 3.04], [7.59, 2.46, 9.02], [10.74, 3.62, 7.61], [1.22, 3.34, 4.87], [2.95, 3.71, 6.87], [3.04, 5.29, 1.7], [5.08, 9.8, 7.08], [6.07, 2.53, 3.58], [2.61, 10.7, 2.92], [8.5, 2.55, 1.67], [7.52, 7.95, 5.57], [0.15, 9.27, 2.25], [8.24, 9.22, 7.98], [0.75, 3.43, 2.07], [6.54, 5.36, 2.08], [3.85, 5.05, 4.42], [1.97, 6.15, 6.7], [9.01, 2.86, 4.74], [10.12, 3.61, 10.23], [5.78, 3.19, 0.55], [6.7, 8.09, 1.43], [10.45, 8.45, 5.35], [10.26, 6.6, 8.47], [2.4, 4.46, 9.62], [0.89, 8.89, 10.13], [8.71, 10.67, 0.57], [9.19, 7.7, 0.32], [0.1, 0.44, 5.8], [9.36, 5.24, 2.07], [1.97, 1.27, 8.21], [7.81, 4.52, 7.37], [5.7, 3.55, 6.11], [3.93, 8.23, 1.31], [5.38, 4.54, 8.77], [7.72, 5.23, 4.69], [10.23, 5.5, 5.76], [0.06, 0.94, 3.27], [3.75, 9.65, 9.6], [6.61, 10.72, 9.66], [5.18, 7.27, 4.03], [3.42, 2.71, 2.83], [7.68, 0.67, 6.22], [5.43, 10.18, 4.08], [10.18, 0.51, 8.72], [4.92, 1.73, 8.27], [7.73, 5.48, 10.42], [4.8, 6.73, 6.78], [8.12, 10.28, 3.83], [1.48, 9.16, 7.56], [3.58, 1.17, 5.7], [2.83, 9.05, 5.08], [0.9, 6.35, 0.52], [1.44, 6.65, 3.72], [6.08, 7.97, 9.36], [2.9, 7.16, 9.42], [4.63, 6.05, 0.02]], "Zn": [[6.91, 0.97, 4.46], [0.4, 7.41, 6.9], [9.17, 6.83, 4.81], [9.37, 10.53, 2.46]]}}, "density": {"method": "The volume that VASP's r²SCAN+rVV10 gave after the learned potential's quench.", "known_error": "It was 4% from the measured density (root mean square) in 45 oxide glasses and dense films.", "g_per_cm3": 6.02}, "thermal_conductivity": {"method": "Calculated by the harmonic theory of Allen and Feldman, in r²SCAN+rVV10 without spin, by our plane-wave PAW DFT code. That relaxed the cell's atoms again at its volume, to 0.003 eV/Å, and found its force constants by perturbation theory, at 500 eV and Γ. They were interpolated to 4×4×4 wavevectors, with the long-ranged forces of the Born charges. A mode's diffusivity sums its couplings to the others by the heat flux, and we gave that sum's delta function a Gaussian's standard deviation of 1 meV, which is four spacings of the lower half of the modes. The modes have Bose–Einstein statistics, and the structure is frozen at every temperature. Anharmonicity, the long free paths of sound waves, any electrons' heat and a film's interfaces are left out.", "known_error": "It usually reads low, and it failed its check on films. For about 55 bulk oxide glasses at room temperature, it gave a median 0.8 of the measured value, and 0.65 to 1.1 for eight in ten. About a quarter of those were measured as diffusivities, which we multiplied by our own heat capacities. For 19 oxide and nitride films the median was 0.8 too, but that range was 0.5 to 1.6, and it predicted the changes between one laboratory's films no better than assuming none. In–Zn and In–Ga–Zn oxides read 0.45 to 0.75, and no oxide of Hf or Zr could be checked. Other temperatures are nearly unchecked, and the cold values can be much lower still, as Si₃N₄'s was at 100 K.", "cautions": ["Some of these results are doubtful; see the notes after them."], "at_300_k_w_per_m_k": 0.746, "along_x_y_and_z_at_300_k_w_per_m_k": [0.7, 0.747, 0.79], "by_temperature_w_per_m_k": {"100 K": 0.435, "150 K": 0.562, "200 K": 0.647, "250 K": 0.705, "300 K": 0.746, "400 K": 0.795, "500 K": 0.822, "600 K": 0.838}, "notes_on_the_results": {"cautions": ["In this cell, some interpolated modes away from Γ are imaginary, and are left out."]}}, "dielectric_response": {"method": "Perturbation theory in r²SCAN+rVV10 by our DFT code, on a shifted 2×2×2 mesh, with the ions' part from the harmonic modes at Γ. One soft mode can dominate that part in a cell.", "known_error": "These weren't themselves checked against measurements. In 356 oxide cells both constants were a median 2% above those of a method in VASP, whose static constant erred by about 25% against measured oxides. That one was 1.6 to 1.8 times too high for five of nine films with much La or Zr, and only 0.4 to 0.6 of the four highest measured constants, those of Nb₂O₅, SrTa₂O₆, LaLuO₃ and a bismuth borate.", "electronic_dielectric_constant": 4.07, "static_dielectric_constant": 15.8, "mean_born_charges_e": {"Al": 2.9, "Ga": 2.91, "In": 3.24, "O": -2.07, "Zn": 2.2}}, "notes_on_the_results": {"remarks": ["1 of the 6 melts showed Bragg peaks at first, and ended amorphous only when cooled again, faster."]}, "run_times": ["r²SCAN+rVV10 relaxation, perturbation theory with a field and Allen–Feldman sums in our DFT code (98 atoms): 557 s on 16 vCPUs (AMD EPYC)."]}